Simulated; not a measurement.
{"formula": "KAsSe2", "space_group": "Cc", "property": "the gap and the moments in HISS, a hybrid with two range separations", "method": {"name": "a middle-range hybrid, starting from the crystal as relaxed in r²SCAN+rVV10", "program": "dft", "run_in": "HISS", "in_general": "HISS has exact exchange only at middle range (Lucero et al., 2012). Spin–orbit coupling and zero-point motion are left out. Allowing for those, in our tests it usually beat HSE06 in main-group semiconductors above 1.5 eV (tetrahedral ones mostly within 0.3), copper and silver halides, and wide-gap ionic crystals, though there it stays too narrow. Narrower gaps were too wide, and transition-metal oxides' by up to 3 eV. The DFT code gives the levels and the moments, and our own scripts find the band edges among them.", "caveats": ["The authors of HISS fitted its three parameters partly to the band gaps of a small set of solids, and this crystal may have been among them.", "It is sometimes given in P1, a subgroup of this structure's Cc."]}, "notes": ["The DFT code calculated the crystal as relaxed in r²SCAN+rVV10, with no atom moved, in HISS, which has exact exchange only at middle range, on PBE: at most 36%, where two electrons are 0.8 Å apart, and none where they meet or are far apart."], "structure": {"cell": {"a": 7.72, "b": 10.449, "c": 12.673, "beta": 108.74}, "sites": [["K", "4a", 0, 0.028, 0], ["K", "4a", 0.0606, 0.2808, 0.7653], ["As", "4a", 0.014, 0.4275, 0.4419], ["As", "4a", 0.0683, 0.3412, 0.173], ["Se", "4a", 0.3057, 0.4881, 0.2085], ["Se", "4a", 0.3557, 0.2259, 0.004], ["Se", "4a", 0.3409, 0.0529, 0.7416], ["Se", "4a", 0.3773, 0.1285, 0.4764]], "relaxed_in": "r²SCAN+rVV10", "starting_structure": "a calculated one from the Materials Project"}, "values": {"band_gap_by_HISS_in_eV": 2.57, "excess_of_the_least_direct_gap_over_the_band_gap_by_HISS_in_eV": 0.08}, "notes_on_the_results": {"notes": ["Band gap (HISS): 2.57 eV, indirect, from a point near k = (0, 0.4, 0) to a point near k = (0.05, 1, −0.21). The least direct gap is 2.65 eV, at a point near k = (0.05, 1, −0.21). r²SCAN+rVV10's own gap is 1.77 eV, and its least direct gap is 1.87 eV. Here k is in the reciprocal axes of the conventional cell."]}, "run_times": {"this_calculation": ["HISS single point with band energies (16 atoms, 30 k-points, bands at 7 k-points): 3.8 min on 32 vCPUs (AMD EPYC)."]}}